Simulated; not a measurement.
{"material": "amorphous Al₀.₇Ca₀.₃O₁.₃₅ on 4H-SiC", "family": "amorphous insulators on GaN and silicon carbide", "design": {"channel": "4H-SiC", "host": "Al", "guest": "Ca", "share": 0.3, "nitrogen": 0}, "what": "one cell of amorphous Al₀.₇Ca₀.₃O₁.₃₅", "formula": "Al36Ca15O69", "method": "Quenched from the melt with the learned potential PET-MAD, which also gave the vibrations, and relaxed with its cell in r²SCAN (our DFT code). The gap with vibrations is from one snapshot, so its difference from the gap at rest is noisy. A gap is at Γ. It passes over one filled level for every 20 anions, and up to as many empty ones that are spread over fewer than ten atoms. Our DFT code is version 0.2.0, and VASP is version 6.6.1, in our patched build r10. PET-MAD gives forces in two ways, as the gradient of its energy and by a quicker direct prediction, which needn't agree with it. This cell was quenched with the gradient, and the glasses in the method's own check against measurements with the direct forces. The optical permittivity is from r²SCAN in VASP.", "check_against_measurements": {"summary": "Barriers for holes were compared with 18 photoemission values from three groups, mostly of simple oxides on GaN. A change of insulator within one group's values was 0.63 eV off, against 1.03 eV for predicting no change, but among the metal oxides alone it was hardly better than predicting no change. Barriers for electrons failed the same check (1.6 eV off, no better than no change), and oxynitrides, the interface's own dipole and the other properties are unchecked.", "properties": {"barrier for holes": {"bar": "missed, with an error in a change of 0.63 eV, where 0.5 was allowed and predicting no change gives 1.03", "least_change_taken_as_resolved": "0.65 eV"}}, "failed": {"barrier for electrons": "an error in a change of 1.63 eV, against a bar of 0.50 and 1.60 for predicting no change"}}, "known_limit": "Against 12 measured cases on GaN and SiC, ten of this method's conduction edges were within about 0.8 eV, as often high as low. MgO's was about 3 eV too low, and that of an oxide of Al and Ti 1.5 eV too high. So a change in the barrier for electrons between insulators was no better than predicting none.", "caveats": ["By our own rule, a cell is partly crystallised if its cations' strongest Bragg peak is over half a perfect crystal's. Glassy ones have 0.15 to 0.4 of it, and some lie between.", "The hybrid's gaps of these glasses can miss those of real films by about 2 eV either way. Silica's is 9.9 eV against a measured 8.9 (Afanas'ev and Stesmans, 2000), and MgO's barriers on GaN are 2.3 eV for holes and 0.1 for electrons, against a measured 1.2 and 2.8 (Supardan and colleagues, 2019)."], "quench_ps": 14.1, "partly_crystallised": false, "density_g_cm3": 2.919, "optical_permittivity_zz": 2.772, "gap_ev": {"r2scan": 4.174, "hse06": 5.202, "dielectric_dependent_pbe0": 7.01, "dielectric_dependent_pbe0_with_vibrations": 6.787}, "cations": {"Al": {"anions_around": 4.194, "median_bond_angstrom": 1.773}, "Ca": {"anions_around": 6.267, "median_bond_angstrom": 2.422}}, "largest_force_left_ev_angstrom": 0.042, "structure_from_learned_potential": {"lattice_angstrom": [[11.552, 0.0, 0.0], [0.0, 11.552, 0.0], [0.0, 0.0, 11.552]], "sites_fractional": [["O", 0.1254, 0.6759, 0.4641], ["O", 0.1719, 0.1194, 0.6278], ["Ca", 0.4557, 0.516, 0.3036], ["O", 0.9409, 0.5548, 0.6173], ["O", 0.1499, 0.3576, 0.6951], ["Al", 0.7518, 0.9265, 0.3725], ["Al", 0.717, 0.6194, 0.1497], ["O", 0.213, 0.1168, 0.0124], ["O", 0.3289, 0.0857, 0.247], ["Ca", 0.0354, 0.8317, 0.5529], ["O", 0.2563, 0.8578, 0.0208], ["O", 0.3651, 0.6476, 0.0765], ["Al", 0.7004, 0.8611, 0.5857], ["O", 0.1016, 0.3077, 0.9407], ["Al", 0.8594, 0.261, 0.8223], ["O", 0.2075, 0.5036, 0.2938], ["Al", 0.8808, 0.8294, 0.7735], ["O", 0.8675, 0.3307, 0.9635], ["O", 0.5544, 0.3216, 0.871], ["Al", 0.2474, 0.9896, 0.6695], ["Al", 0.7853, 0.3365, 0.0917], ["Ca", 0.8453, 0.272, 0.3954], ["Al", 0.49, 0.5884, 0.021], ["Al", 0.5203, 0.331, 0.0211], ["Al", 0.9715, 0.7328, 0.1333], ["O", 0.2078, 0.9419, 0.8103], ["O", 0.9829, 0.1886, 0.7733], ["O", 0.8221, 0.3785, 0.7413], ["Al", 0.15, 0.3632, 0.3256], ["O", 0.8861, 0.8401, 0.402], ["Ca", 0.0598, 0.0524, 0.885], ["O", 0.8411, 0.8742, 0.637], ["O", 0.4324, 0.8229, 0.8338], ["Al", 0.5238, 0.9565, 0.7843], ["O", 0.4973, 0.459, 0.0932], ["Al", 0.9264, 0.6143, 0.7594], ["Ca", 0.6329, 0.8866, 0.0969], ["O", 0.9996, 0.8779, 0.1711], ["O", 0.2215, 0.8825, 0.5679], ["O", 0.8167, 0.2248, 0.1941], ["Al", 0.0663, 0.2343, 0.6507], ["Al", 0.6193, 0.2163, 0.7638], ["Al", 0.5337, 0.4388, 0.762], ["Al", 0.994, 0.421, 0.9533], ["O", 0.1071, 0.9752, 0.358], ["Ca", 0.1483, 0.7283, 0.8752], ["O", 0.0139, 0.1236, 0.1022], ["O", 0.6465, 0.614, 0.2854], ["O", 0.5993, 0.3266, 0.6618], ["O", 0.7728, 0.4399, 0.5016], ["Al", 0.9506, 0.4833, 0.2142], ["O", 0.8939, 0.9484, 0.865], ["Al", 0.3459, 0.2277, 0.1968], ["Al", 0.1204, 0.2274, 0.0709], ["Ca", 0.2034, 0.5335, 0.0871], ["O", 0.6441, 0.2797, 0.0899], ["O", 0.3069, 0.2368, 0.8215], ["O", 0.6895, 0.7417, 0.4902], ["O", 0.8025, 0.4757, 0.1584], ["O", 0.6544, 0.2374, 0.3549], ["Al", 0.5186, 0.281, 0.4072], ["Al", 0.3421, 0.5466, 0.8031], ["O", 0.3882, 0.4392, 0.7085], ["Al", 0.1358, 0.6363, 0.3211], ["O", 0.5842, 0.8488, 0.6785], ["O", 0.2159, 0.7394, 0.2412], ["O", 0.4006, 0.9863, 0.6586], ["O", 0.2676, 0.6516, 0.7285], ["O", 0.9946, 0.3864, 0.322], ["O", 0.4173, 0.8684, 0.1993], ["Al", 0.319, 0.776, 0.1338], ["O", 0.4225, 0.0329, 0.903], ["O", 0.8528, 0.0266, 0.2952], ["O", 0.9893, 0.6252, 0.262], ["Al", 0.6559, 0.186, 0.2136], ["Al", 0.4559, 0.9952, 0.2741], ["O", 0.6702, 0.9836, 0.4938], ["O", 0.451, 0.6983, 0.4122], ["Al", 0.8766, 0.0873, 0.1529], ["O", 0.4367, 0.9693, 0.4245], ["O", 0.4038, 0.2384, 0.0528], ["O", 0.1981, 0.2847, 0.1913], ["O", 0.4333, 0.3094, 0.2842], ["Ca", 0.8393, 0.6362, 0.4376], ["Al", 0.9742, 0.9251, 0.3116], ["Al", 0.2082, 0.3493, 0.8364], ["O", 0.5275, 0.4235, 0.46], ["Ca", 0.6192, 0.7088, 0.8217], ["Al", 0.3303, 0.911, 0.9006], ["Al", 0.5931, 0.7327, 0.3705], ["Al", 0.6327, 0.4463, 0.5659], ["O", 0.5757, 0.0864, 0.7017], ["O", 0.6474, 0.8544, 0.2904], ["O", 0.2067, 0.2908, 0.4433], ["Ca", 0.1456, 0.5453, 0.6093], ["Al", 0.7634, 0.0185, 0.9066], ["O", 0.823, 0.7204, 0.1254], ["O", 0.7452, 0.1611, 0.8402], ["Al", 0.5111, 0.0415, 0.5497], ["O", 0.9593, 0.2922, 0.5579], ["O", 0.6086, 0.5467, 0.6797], ["O", 0.0293, 0.4384, 0.0971], ["Ca", 0.2432, 0.0981, 0.4312], ["O", 0.457, 0.18, 0.5026], ["Al", 0.8798, 0.4128, 0.6091], ["Ca", 0.301, 0.8206, 0.3986], ["O", 0.0116, 0.7492, 0.7412], ["O", 0.777, 0.0326, 0.0571], ["O", 0.6423, 0.9306, 0.8891], ["Ca", 0.1711, 0.9814, 0.1599], ["O", 0.4815, 0.5599, 0.87], ["O", 0.0044, 0.5259, 0.8506], ["Al", 0.3426, 0.1544, 0.9398], ["Ca", 0.3319, 0.2803, 0.618], ["Ca", 0.4007, 0.7744, 0.638], ["O", 0.6168, 0.6669, 0.0408], ["O", 0.8098, 0.6979, 0.8088], ["O", 0.2502, 0.4805, 0.9027], ["O", 0.0742, 0.6766, 0.0409], ["O", 0.5716, 0.0637, 0.2034]]}, "structure_after_r2scan": {"lattice_angstrom": [[11.338, 0.205, 0.219], [0.205, 11.436, 0.021], [0.219, 0.021, 11.749]], "sites_fractional": [["O", 0.0999, 0.6766, 0.4602], ["O", 0.1761, 0.12, 0.6285], ["Ca", 0.4471, 0.5233, 0.3127], ["O", 0.9397, 0.5459, 0.6181], ["O", 0.1468, 0.3603, 0.6949], ["Al", 0.7438, 0.9352, 0.368], ["Al", 0.7158, 0.6204, 0.1479], ["O", 0.2116, 0.1247, 0.0181], ["O", 0.3354, 0.0806, 0.2521], ["Ca", 0.036, 0.851, 0.5431], ["O", 0.2496, 0.8682, 0.026], ["O", 0.3609, 0.66, 0.0602], ["Al", 0.7046, 0.8524, 0.5801], ["O", 0.1025, 0.307, 0.9374], ["Al", 0.8555, 0.2701, 0.8268], ["O", 0.2147, 0.5063, 0.2962], ["Al", 0.8847, 0.823, 0.7646], ["O", 0.8635, 0.3392, 0.9651], ["O", 0.5547, 0.3204, 0.8659], ["Al", 0.2482, 0.9851, 0.6714], ["Al", 0.7804, 0.3464, 0.0936], ["Ca", 0.8511, 0.2643, 0.396], ["Al", 0.4845, 0.581, 0.0159], ["Al", 0.5121, 0.3299, 0.0127], ["Al", 0.9669, 0.7334, 0.138], ["O", 0.2046, 0.941, 0.8114], ["O", 0.9833, 0.1916, 0.7812], ["O", 0.8178, 0.3872, 0.7437], ["Al", 0.1598, 0.3643, 0.3277], ["O", 0.8793, 0.8468, 0.3974], ["Ca", 0.0592, 0.057, 0.8991], ["O", 0.8463, 0.8621, 0.6284], ["O", 0.4361, 0.8161, 0.8348], ["Al", 0.5262, 0.9528, 0.7855], ["O", 0.4465, 0.4513, 0.0817], ["Al", 0.9213, 0.6032, 0.7583], ["Ca", 0.659, 0.8949, 0.0954], ["O", 0.0048, 0.8762, 0.1729], ["O", 0.2245, 0.8809, 0.568], ["O", 0.8048, 0.2369, 0.1953], ["Al", 0.0655, 0.234, 0.6577], ["Al", 0.6189, 0.2132, 0.7586], ["Al", 0.5339, 0.4371, 0.7577], ["Al", 0.9954, 0.4236, 0.9598], ["O", 0.1, 0.9775, 0.3648], ["Ca", 0.1356, 0.7148, 0.8802], ["O", 0.0144, 0.1379, 0.1188], ["O", 0.6259, 0.6183, 0.2728], ["O", 0.6014, 0.3243, 0.6559], ["O", 0.7732, 0.4375, 0.4994], ["Al", 0.9556, 0.4787, 0.2169], ["O", 0.902, 0.9442, 0.8501], ["Al", 0.359, 0.2178, 0.1942], ["Al", 0.1176, 0.2455, 0.0786], ["Ca", 0.224, 0.5203, 0.0893], ["O", 0.6354, 0.3036, 0.0937], ["O", 0.3111, 0.2389, 0.8225], ["O", 0.6903, 0.7355, 0.4831], ["O", 0.8093, 0.4836, 0.1585], ["O", 0.6614, 0.2302, 0.3692], ["Al", 0.5202, 0.2753, 0.4159], ["Al", 0.341, 0.5504, 0.8026], ["O", 0.3855, 0.4392, 0.7095], ["Al", 0.1318, 0.639, 0.3198], ["O", 0.593, 0.8429, 0.6817], ["O", 0.2171, 0.7402, 0.2451], ["O", 0.4038, 0.9785, 0.6586], ["O", 0.2692, 0.6591, 0.7297], ["O", 0.0014, 0.3856, 0.3262], ["O", 0.4162, 0.864, 0.2036], ["Al", 0.3158, 0.7823, 0.133], ["O", 0.4189, 0.0264, 0.8968], ["O", 0.8456, 0.0314, 0.2883], ["O", 0.9846, 0.6234, 0.2624], ["Al", 0.6282, 0.2113, 0.2241], ["Al", 0.4722, 0.9848, 0.2766], ["O", 0.6675, 0.981, 0.4973], ["O", 0.4478, 0.6972, 0.4244], ["Al", 0.8694, 0.101, 0.152], ["O", 0.4394, 0.9675, 0.4258], ["O", 0.4142, 0.2211, 0.0497], ["O", 0.2132, 0.2897, 0.1924], ["O", 0.4695, 0.284, 0.2717], ["Ca", 0.8669, 0.6427, 0.4529], ["Al", 0.9712, 0.9296, 0.3083], ["Al", 0.2068, 0.3536, 0.8325], ["O", 0.5177, 0.4215, 0.4601], ["Ca", 0.6162, 0.7017, 0.8217], ["Al", 0.3264, 0.9053, 0.8998], ["Al", 0.59, 0.733, 0.371], ["Al", 0.6274, 0.447, 0.559], ["O", 0.5763, 0.0831, 0.7017], ["O", 0.6326, 0.8652, 0.2952], ["O", 0.2258, 0.2935, 0.4382], ["Ca", 0.1428, 0.5643, 0.6164], ["Al", 0.77, 0.0201, 0.8976], ["O", 0.8123, 0.7345, 0.1292], ["O", 0.7459, 0.1638, 0.8356], ["Al", 0.5122, 0.036, 0.5516], ["O", 0.9586, 0.2824, 0.561], ["O", 0.6004, 0.5483, 0.6709], ["O", 0.0374, 0.4156, 0.1032], ["Ca", 0.2501, 0.0973, 0.4349], ["O", 0.4541, 0.1758, 0.5069], ["Al", 0.8752, 0.4076, 0.6077], ["Ca", 0.3014, 0.8264, 0.3951], ["O", 0.0155, 0.7327, 0.7316], ["O", 0.7959, 0.0384, 0.0433], ["O", 0.6474, 0.9329, 0.8904], ["Ca", 0.1731, 0.9963, 0.165], ["O", 0.4811, 0.5541, 0.8671], ["O", 0.0011, 0.5268, 0.8564], ["Al", 0.3416, 0.1523, 0.9385], ["Ca", 0.3305, 0.2823, 0.6198], ["Ca", 0.4107, 0.7677, 0.6335], ["O", 0.6234, 0.6349, 0.0316], ["O", 0.8076, 0.6977, 0.8072], ["O", 0.2416, 0.4869, 0.8987], ["O", 0.0689, 0.6604, 0.0491], ["O", 0.5812, 0.0687, 0.2028]]}, "run_times": ["r²SCAN and HSE06 on the channel's crystal in our DFT code (8 atoms): 8 s on 16 vCPUs (Intel Xeon).", "melt and quench of the insulator on the channel with PET-MAD, 10 runs (293 atoms): 1,197 to 1,893 s each on 16 vCPUs (AMD EPYC).", "r²SCAN relaxation of the stack in our DFT code, 10 runs (389 atoms): 230 to 676 s each on 16 vCPUs (Intel Xeon).", "melt, quench and vibrations of the glass with PET-MAD, on its energy's gradient, 6 runs (120 atoms): 6,533 to 6,883 s each on 4 vCPUs (AMD EPYC).", "r²SCAN relaxation of the glass in our DFT code, 6 runs (120 atoms): 130 to 275 s each on 16 vCPUs (AMD EPYC, Intel Xeon).", "levels of the glass in our DFT code, once with HSE06 and twice with dielectric-dependent PBE0, 6 runs (120 atoms): 269 to 427 s each on 16 vCPUs (AMD EPYC, Intel Xeon)."]}